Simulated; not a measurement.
{"fragment": "NH2", "formula": "H2N", "covered_by": "Si*, 21 in the cell, or 16.9 a nm²", "face": "tetragonal MoSi₂(112)", "about": "Part of a network of reactions for the thermal atomic layer deposition of MoSi2 on itself. The slab was cut from the crystal at rev-vdW-DF2's lattice (a = 3.215, c = 7.867 Å), and is 8.3 Å thick, with its lowest 57% of atoms held and Si outermost. In rev-vdW-DF2 it had the lowest surface energy of 19 endings of 9 low-index faces that aren't polar, each in its smallest cell, at chemical potentials midway between those of the film's equilibria with its two neighbouring solids. In rev-vdW-DF2's tests of this slab with Cl, CO and an adatom, a finer k-mesh than the energies' moved an energy of adsorption by up to 0.02 eV (1.8%), a wider cell (where the site was the same) by 0.03 eV (2.3%), and more held layers by 0.09 eV (7.4%), where the percentages are of those energies' mean size. Its outer atoms shift off their symmetric places, in patterns that lie within 0.02 eV a cell of one another. The film is taken to be this form of the crystal, though it may grow in another, or be amorphous.", "method": "Plane-wave PAW DFT in our DFT code. rev-vdW-DF2 made the structures and vibrations, from starts that learned potentials proposed, and r²SCAN+rVV10, optB88-vdW and RPBE are single points on those structures. optB88-vdW is close kin to rev-vdW-DF2, so their agreement shows little. RPBE has no dispersion, so it binds large fragments too weakly, to the slab and to each other. A star marks what is adsorbed. Energies are electronic, with no zero-point energy unless they say so. PET-MAD ran with D3 dispersion. The slab is Mo24Si60, with its lowest 48 atoms held, in a cell of 1.24 nm² by 27.5 Å, with a dipole correction. Its k-mesh is 2×2 shifted for structures and 3×3 for energies, which are extrapolated from a Gaussian smearing of 0.2 eV. Each energy had a search for lower electronic states. rev-vdW-DF2's also tested for a magnet, and the other methods have spin only where it found one. In a bond or a structure the slab's atoms are marked (s) and the layer's (l), and z is from the slab's highest atom under the layer alone. Atoms count as bonded within 1.22 times the sum of their covalent radii plus 0.1 Å, and hollows of different stacking aren't told apart. Wavenumbers are with the slab held still, so by the reduced mass the stretch of a bond to one of its atoms is too low, by up to about half where that atom is much the lighter. The layer is held still too, so the stretch of a heavy atom's bond to one of its light atoms can be several times too low. The layer serves as the surface. Its atoms stay near their places in the lowest arrangement found in which all touch the slab, and none of the slab's moves by over about 1.8 Å. Each energy is taken against that layer alone. Whatever the equation names is added to the whole layer. Whether such a layer would form, or last at a process's temperature, isn't tested here.", "the_layer_alone_in_rev-vdW-DF2": {"copies_by_their_bonds": {"Si to 1 Si": 10, "Si to 1 Mo and 2 Si": 5, "Si to 1 Mo and 3 Si": 2, "no bond to the slab": 2, "Si to 1 Mo and 1 Si": 1, "Si to 1 Mo and 4 Si": 1}, "contacts_of_bonding_length_between_copies": {"Si–Si": 33}, "it_rebuilds_the_face": "It moves atoms of the slab by up to about 1.6 Å."}, "known_errors": ["Against 9 binding energies of H, O and small molecules on Ru, Rh and Ir, derived from measurements, the mean absolute error was 0.33 eV (29% of the mean size) in rev-vdW-DF2, 0.49 (43%) in r²SCAN+rVV10, 0.33 (29%) in optB88-vdW and 0.29 (25%) in RPBE. In rev-vdW-DF2, all of them were too strong. RPBE's error is mostly that of NH₃ and two alkanes, which it binds too weakly or not at all. In rev-vdW-DF2, 7 differences between them of over 0.2 eV (0.61 on average) were 25% off, and 100% had the right sign. So rev-vdW-DF2 missed our pass mark (0.2 eV and 25%, with differences under 50% off and 85% right in sign). Trends between faces are barely tested. No measured case had a halogen, a precursor or a large ligand, or was on Mo or a compound.", "That check is of clean faces. Among spectators only two values were checked, water's binding among O on Ru and CO's barrier to burning among O on Rh (with 0.44 of a layer, against the measured 0.5), and the mean absolute error was 0.18 eV (20% of the mean size) in rev-vdW-DF2, 0.33 (37%) in r²SCAN+rVV10, 0.18 (21%) in optB88-vdW and 0.27 (30%) in RPBE. These are too few for a pass.", "A lower arrangement may exist. A fragment that is no step's reactant has seldom had such a start.", "Of 161 random states and tops on covered faces, a search twice as long from another seed found one lower by over 0.1 eV for 29 (18%), by 1.12 eV at most, and only a higher one for 25. It found one for 1 of the 2 that had none.", "In 14 random cases with no spin in the narrower cells, VASP's r²SCAN+rVV10 gave the saddles' heights over their two ends within 0.008 eV of this program's on average (1.0% of their mean size), and 0.04 eV at worst."], "search": "The learned potential PET-MAD relaxed 32 starts, and then 16 changes to the lowest. Another learned potential relaxed the lowest again, with more starts. DFT relaxed 5 of the proposed structures. The given state is from one that was taken from the path of a step.", "reaction": "NH3(g) → NH2* + 0.5 H2(g)", "its_energy_eV": {"covered": {"rev-vdW-DF2": -1.03, "r²SCAN+rVV10": -1.22, "optB88-vdW": -1.1, "RPBE": -0.54, "range": "0.68 eV, 70% of their mean size (0.19 eV without RPBE)", "signs": "agree"}, "clean": {"rev-vdW-DF2": -1.0, "r²SCAN+rVV10": -1.1, "optB88-vdW": -1.05, "RPBE": -0.7}}, "rise_from_the_clean_face_eV": {"rev-vdW-DF2": -0.03, "r²SCAN+rVV10": -0.12, "optB88-vdW": -0.05, "RPBE": 0.16, "range": "0.28 eV, of values near zero (0.09 eV without RPBE)", "signs": "differ, but only by RPBE's"}, "in_rev-vdW-DF2": {"bonded": "N to 2 Si", "bonded_on_the_clean_face": "N to 1 Si", "bonds_to_the_slab_Å": {"N1–Si(l)": [1.95, 1.98]}, "own_bonds_Å": {"N1–H2": 1.03, "N1–H3": 1.03}, "bader_charge_e": -0.75, "bader_charges_e": {"N1": -1.52, "H2": 0.38, "H3": 0.38}, "work_function_eV": {"the_layer_alone": 4.62, "with_it": 4.23}, "wavenumbers_cm-1": "138 355 410 551 964 996 1488 3242 3328", "structure_Å": "N1 0.00 0.00 2.90; H2 0.09 1.01 3.13; H3 -0.10 -0.48 3.81; Si(l) -1.74 -0.09 1.96; Si(l) 1.65 -0.57 2.03"}, "doubts": ["Some of these results are doubtful; see the notes after them."], "notes_on_the_results": {"doubts": ["NH2* moves distant atoms of the slab or the layer by up to 0.61 Å, so its energy may include a change of the face itself."]}, "run_times": ["a search for a fragment's layers with the learned potential PET-MAD (113 atoms): 2,237 s on 16 vCPUs (AMD EPYC).", "anneals by molecular dynamics, and relaxations with a learned potential, and not DFT (105 atoms): 147 s on one shared H100.", "relaxations with a learned potential, and not DFT, 2 runs (105 to 108 atoms): 1 to 15 s each on one shared H100.", "rev-vdW-DF2 relaxation of a slab in our DFT code, 10 runs (105 to 108 atoms): 48 to 406 s each on 16 vCPUs (AMD EPYC, Intel Xeon).", "rev-vdW-DF2 single point on a slab in our DFT code, with a search for lower electronic states, 6 runs (105 to 108 atoms): 18 to 1,256 s each on 16 vCPUs (AMD EPYC, Intel Xeon).", "a search for a fragment's poses with the learned potential PET-MAD (108 atoms): 205 s on 16 vCPUs (AMD EPYC).", "r²SCAN+rVV10 single point on a slab in our DFT code, with a search for lower electronic states, 3 runs (105 to 108 atoms): 154 to 304 s each on 16 vCPUs (AMD EPYC, Intel Xeon).", "optB88-vdW single point on a slab in our DFT code, with a search for lower electronic states, 3 runs (105 to 108 atoms): 37 to 111 s each on 16 vCPUs (AMD EPYC, Intel Xeon).", "RPBE single point on a slab in our DFT code, with a search for lower electronic states, 3 runs (105 to 108 atoms): 36 to 120 s each on 16 vCPUs (AMD EPYC, Intel Xeon).", "rev-vdW-DF2 force constants of an adsorbate by finite differences in our DFT code (108 atoms): 905 s on 16 vCPUs (Intel Xeon)."]}